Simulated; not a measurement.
{"formula": "Li6OsN4", "space_group": "P4_2/nmc", "property": "relaxed structure and formation energy", "method": {"name": "r²SCAN", "program": "dft", "known_error": "On compounds other than oxides and halides in our tests, it missed measured formation enthalpies by 0.06 eV per atom and volumes by 1.6% on average. Its competing phases and elements may have used any of our builds. Put on one zero, their energies agreed within 0.13 meV per atom in nine of ten, but about one magnetic run in fifty ended in another state."}, "notes": ["A learned potential took the relaxation's first steps, and DFT finished it. No distortion of lower symmetry was looked for, except any that an order of spins or orbitals brings, so the crystal may be unstable against one.", "The values with spin–orbit coupling rest on a further run, with no atom moved and the spins started along c. All the others leave it out.", "The hull is built from a list of measured and predicted phases of these elements, in the same method. Most of those were relaxed by a learned potential and then loosely by DFT, which in a few left the potential's cell as it was.", "In our tests the cohesive energies of 22 transition metals missed by 0.4 eV per atom on average, and a compound carries its elements' errors in proportion.", "A label such as Li1 counts that element's sites, in the structure's order.", "The formation energy is relative to bcc Li, hcp Os and N₂ molecules.", "Our list of phases has no other structure of this formula, so none was compared.", "The relaxed crystal is itself among the listed phases, one from the Materials Project.", "Its gap is called direct or indirect in the zone of the magnetic cell, which is twice as large as the crystal's primitive cell and folds its bands.", "With spin–orbit coupling a gap in r²SCAN is usually too narrow, so it needn't be nearer the real one than the gap without.", "The magnetic orders were compared without spin–orbit coupling, which is strong on Os, and can change which is lowest.", "r²SCAN can choose the wrong magnetic order, or give one to a crystal that really has none."], "caution": "Some of these results are doubtful; see the notes after them.", "values": {"formation_energy_eV_per_atom": -0.514, "energy_above_hull_meV_per_atom": 0, "cohesive_energy_eV_per_atom": 3.85, "band_gap_eV": 0.37, "gap_is_direct": true, "least_direct_gap_eV": 0.37, "density_g_per_cm3": 4.46, "volume_Å3_per_atom": 9.75, "magnetic_order": "antiferromagnetic", "kind_of_order_is_decided_in_this_method": true, "net_moment_μB_per_formula_unit": 0.0, "formation_energy_with_spin_orbit_eV_per_atom": -0.514, "band_gap_with_spin_orbit_eV": 0.26, "dimensions_of_bonding": 3, "is_polar": false, "nearest_neighbours_Å": {"Os–N": 1.88, "Li–N": 1.98}, "neighbours": {"Li1": "4 N (2 at 1.98 and 2 at 2.19 Å) [LiN₄ tetrahedron, uneven bonds, angles 101 to 117°]", "Li2": "4 N (2 at 2.08 and 2 at 2.13 Å) [LiN₄, with angles of 88, 106, 108 and 131°]", "Os": "4 N at 1.88 Å [OsN₄ tetrahedron, angles 104 to 121°]", "N": "1 Os at 1.88 Å and 6 Li at 1.98 to 2.19 Å"}, "shortest_distances_of_other_pairs_Å": {"Li–Li": 2.42, "Li–Os": 2.69}, "lowest_mixture_of_other_formulas": [{"formula": "Li5OsN4", "space_group": "Pmmn", "share_of_atoms": 0.779, "formation_energy_eV_per_atom": -0.496, "structure_is_from": "the Materials Project"}, {"formula": "Li3N", "space_group": "P6/mmm", "share_of_atoms": 0.208, "formation_energy_eV_per_atom": -0.446, "structure_is_from": "the Materials Project"}, {"formula": "Os", "share_of_atoms": 0.013}], "energy_above_that_mixture_meV_per_atom": -34}, "structure": {"origin_choice": 2, "cell": {"a": 6.647, "c": 4.854}, "sites": [["Li", "4d", 0.25, 0.25, 0.155], ["Li", "8f", 0.5358, 0.4642, 0.25], ["Os", "2a", 0.75, 0.25, 0.75], ["N", "8g", 0.25, -0.0038, 0.4414]], "relaxed_in": "r²SCAN", "before_relaxation": {"source": "a calculated one from the Materials Project", "space_group": "P4_2/nmc", "origin_choice": 2, "cell": {"a": 6.689, "c": 4.767}, "sites": [["Li", "4d", 0.25, 0.25, 0.1408], ["Li", "8f", 0.5395, 0.4605, 0.25], ["Os", "2a", 0.75, 0.25, 0.75], ["N", "8g", 0.25, 0.0034, 0.4193]]}}, "notes_on_the_results": {"notes": ["Through its 4 N, Li1 shares edges with 6 Li, and corners with 8 Li (Li–N–Li 97 to 123°) and 4 Os. Through its 4 N, Li2 shares edges with 4 Li and 1 Os, and corners with 12 Li (Li–N–Li 87 to 160°) and 2 Os. Through its 4 N, Os shares edges with 4 Li, and corners with 16 Li.", "Spin–orbit coupling changes the gap by at most a third, and on average narrows the direct gaps by under a third of the least one, so the bands are taken not to be inverted by it.", "Without a U, the gap in r²SCAN of a compound with moments on an open d shell can be several times too narrow."]}, "run_times": {"relaxation_and_ground_state": ["The learned potential PET-MAD, first guess at the structure, which DFT may not use (22 atoms): 10 s on 4 vCPUs (Intel Xeon).", "r²SCAN single point, 10 runs: from 9 s (22 atoms, 48 k-points, spin-polarised) to 43 s (22 atoms, 180 k-points, spin-polarised, light settings) on 4 vCPUs, summing to 4.0 min.", "r²SCAN single point, 4 runs (44 atoms, spin-polarised): from 11 s (90 k-points, light settings) to 87 s (216 k-points) on 16 vCPUs, summing to 2.2 min.", "r²SCAN relaxation, 2 runs (22 atoms): 20 s (160 k-points, 8 steps) and 50 s (180 k-points, spin-polarised, 6 steps) on 4 vCPUs.", "r²SCAN relaxation (44 atoms, 54 k-points, spin-polarised, 5 steps): 15 s on 16 vCPUs (AMD EPYC).", "r²SCAN single point with band energies, 2 runs (44 atoms, 6×6×6 k-mesh, spin-polarised): 31 s (bands at 39 k-points) and 48 s (bands at 43 k-points) on 16 vCPUs.", "r²SCAN single point with band energies (44 atoms, 6×6×6 k-mesh, bands at 15 k-points, spin-polarised): 4 s on one H100 GPU.", "r²SCAN single point with band energies (44 atoms, 3×3×3 k-mesh, bands at 11 k-points, spin-polarised): 22 s on 4 vCPUs (Intel Xeon 6975P-C).", "r²SCAN+SOC single point with band energies, 2 runs (44 atoms, 3×3×3 k-mesh): 18 s (bands at 11 k-points) and 18 s (with a search for the band edges over many further k-points) on 16 vCPUs (AMD EPYC).", "Together these used 93 vCPU-minutes and 4 s of an H100."]}}